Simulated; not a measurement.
{"formula": "LaPt2", "space_group": "Fd-3m", "property": "relaxed structure and ground state", "method": {"name": "BLYP", "program": "dft", "in_general": "The crystal is relaxed with density functional theory in a plane-wave PAW code, using BLYP, a GGA functional, with spin. DFT starts from a learned potential's guess (PET-MAD or PET-OMat) where that lies near the starting structure, and from the starting structure too where the guess goes far. A few collinear magnetic orders are tried wherever a moment survives, and the relaxation keeps the starting symmetry unless such an order lowers it. All this is at 0 K, for perfectly ordered crystals, without zero-point energy, spin–orbit coupling, a Hubbard U or long-range dispersion forces."}, "structure": {"origin_choice": 2, "cell": {"a": 8.028}, "sites": [["La", "8a", 0.125, 0.125, 0.125], ["Pt", "16d", 0.5, 0.5, 0.5]], "relaxed_in": "BLYP", "starting_structure": "a measured one from the Crystallography Open Database", "before_relaxation": {"space_group": "Fd-3m", "origin_choice": 2, "cell": {"a": 7.781}, "sites": [["La", "8a", 0.125, 0.125, 0.125], ["Pt", "16d", 0.5, 0.5, 0.5]]}}, "values": {"volume_Å3_per_atom": 21.56, "density_g_per_cm3": 13.58, "formation_energy_eV_per_atom": -1.128, "band_gap_eV": 0.0, "magnetic_order": "none"}, "measured": ["Measured at an unlisted temperature: a = 7.781 Å (Erdmann and Keller, Journal of Solid State Chemistry 7, 40, 1973; COD 1523578). The relaxed volume is 9.8% larger."], "notes_on_the_results": {"notes": ["Relaxed LaPt₂: space group Fd-3m, 6 atoms in the primitive cell, 21.56 Å³ per atom, 13.58 g/cm³", "Neighbours: La has 12 Pt at 3.33 Å and 4 La at 3.48 Å. Pt has 6 Pt at 2.84 Å and 6 La at 3.33 Å [icosahedron].", "Formation energy: −1.128 eV per atom, from double hcp La (space group P6_3/mmc) and fcc Pt (space group Fm-3m).", "Magnetism: no moments. No lower state came from starting with parallel spins.", "Band gap (BLYP): none, so it is a metal. The density of states at the Fermi level, averaged over about 0.1 eV, is 0.33 per eV per atom."]}, "run_times": {"this_calculation": ["BLYP single point, 5 runs (6 atoms): from 3 s (6×6×6 k-mesh, spin-polarised, light settings) to 5 s (9×9×9 k-mesh) on 4 vCPUs (AMD EPYC), summing to 20 s.", "BLYP relaxation (6 atoms, 7×7×7 k-mesh, 4 steps): 6 s on 4 vCPUs (AMD EPYC).", "BLYP single point with band energies (6 atoms, 7×7×7 k-mesh, bands at 72 k-points): 4 s on 4 vCPUs (AMD EPYC).", "Together these used 2.0 vCPU-minutes."]}}